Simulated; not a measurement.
{"formula": "Ba2SiO4", "space_group": "Pnma", "property": "spin–orbit splittings at the band edges", "method": {"name": "r²SCAN with spin–orbit coupling", "program": "dft", "known_error": "In our tests on 11 semiconductors with no atom heavier than tellurium, r²SCAN's split-off energies were typically 5% under the measured ones (in Carrier and Wei, arXiv:cond-mat/0403409), while its gaps are usually too narrow, and its spin splittings have had only one test against measurement (Sakano et al., arXiv:1205.3005)."}, "notes": ["The bands, and so the gap, were made self-consistent with spin–orbit coupling, with no atom moved.", "The crystal has an inversion, which with time reversal keeps every level twofold, so no band's spins are split.", "The remaining notes are on the crystal's structure and ground state.", "The gap in r²SCAN is typically 20 to 30% too narrow, by our tests."], "structure": {"cell": {"a": 7.521, "b": 5.802, "c": 10.257}, "sites": [["Ba", "4c", 0.0086, 0.25, 0.1943], ["Ba", "4c", 0.339, 0.25, 0.9155], ["Si", "4c", 0.272, 0.25, 0.5794], ["O", "4c", 0.1941, 0.25, 0.4291], ["O", "4c", 0.4885, 0.25, 0.584], ["O", "8d", 0.1928, 0.0189, 0.6498]], "relaxed_in": "r²SCAN", "starting_structure": "a guess, made by putting other elements into another crystal's structure, and relaxing or resizing it with learned potentials"}, "values": {"r²SCAN_gap_without_the_coupling_eV": 5.4, "r²SCAN_gap_with_the_coupling_eV": 5.4, "valence_top_at": "Γ", "conduction_bottom_at": "Γ", "valence_spin_splitting_meV": 0, "valence_spin_splitting_coefficient_α_eV_Å": 0, "conduction_spin_splitting_meV": 0, "conduction_spin_splitting_coefficient_α_eV_Å": 0}, "ground_state": {"method": "r²SCAN", "program": "dft", "energy_above_hull_meV_per_atom": 0, "magnetic_order": "none"}, "notes_on_the_results": {"notes": ["Without the coupling, neither edge is a threefold level that lies clear of the other bands, so no split-off energy is given.", "The remaining notes are on the crystal's structure and ground state.", "The crystal's relaxation began in space group P2_1/c with 28 atoms in the primitive cell, and ended within 0.03 Å of the higher symmetry of space group Pnma."]}, "run_times": {"this_property": ["r²SCAN+SOC single point with band energies (28 atoms, 24 k-points, with a search for the band edges over many further k-points): 31 s on 16 vCPUs (AMD EPYC)."]}}